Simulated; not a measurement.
{"material": "amorphous Nb₀.₉Zr₀.₁O₂.₄₅ on monolayer WSe₂", "family": "amorphous insulators on monolayer channels", "design": {"channel": "WSe2", "host": "Nb", "guest": "Zr", "share": 0.1, "nitrogen": 0}, "what": "one periodic stack of amorphous Nb₀.₉Zr₀.₁O₂.₄₅ and monolayer WSe₂, with two interfaces", "formula": "Nb30W12Zr3H8O85Se24", "method": "A stack is periodic, with one perfect trigonal prismatic sheet of 12 formula units between the two faces of a film of the insulator. The film was melted and quenched alone by the learned potential PET-MAD, with every mass set to 25 u, and four hydrogens on each face, which extra anions balance (two H₂O in an oxide). Restraints kept it within 21 Å, the anions apart, and each hydrogen on an anion near its face. That potential, with D3's dispersion, laid the sheet on the film and set the stack's height. Then r²SCAN+rVV10 relaxed its atoms for up to about eight steps at Γ, and r²SCAN at one other k-point lined up the sheet and the film's middle by the potentials at their atoms. The insulator's edges are medians over 6 cells of the glass alone, which PET-MAD quenched and r²SCAN relaxed. They are from PBE0 with 1/ε∞ of exact exchange, in one snapshot of PET-MAD's zero-point and 300 K vibrations. The sheet is cut from the 2H crystal, as r²SCAN+rVV10 relaxes that. Its edges are the free sheet's in HSE06, each moved as spin–orbit coupling moves r²SCAN's. The code is our DFT code, but for the crystal, the spin–orbit shifts and the glass's ε∞, which are VASP's.", "check_against_measurements": {"summary": "This method failed its check, against 20 barriers for holes by photoemission on MoS₂ and WS₂ of one or more layers. A change of insulator was 1.31 eV off (root mean square), where 0.5 was allowed and predicting no change gives 1.28. The values were 1.0 eV off, and the worst, one each of TiO₂ and ZnO, 2.5 eV. Three changes of channel on silica were 0.95 eV off, against 0.57. Six conduction edges by internal photoemission were from 0.4 eV too low to 1.4 eV too high. These figures are from before hydrogen was tethered to the anions in the melt. The channel's gap, which the barrier for electrons subtracts, is unchecked, as are the density, the permittivity and the bonds.", "properties": {}}, "caveats": ["The barriers rest on the dipoles of the film's faces, which the potential and the assumed amount of hydrogen set, and the standard errors leave that out. The potential feels no long-range field, and nothing keeps a film unpolarised. So a stack's barriers are for the film's middle, between faces whose own can differ by 2 eV. An insulator that is grown on a sheet may meet it quite differently, and its screening of the sheet's gap isn't included.", "A stack has a gap if r²SCAN gives it over 0.3 eV at its one k-point. The others are averaged in, and the mean is unsound if they are the majority.", "By our own rule, a cell is partly crystallised if its cations' strongest Bragg peak is over half a perfect crystal's. Glassy ones have 0.15 to 0.4 of it, and some lie between.", "The hybrid's gaps of these glasses can miss those of real films by about 2 eV either way. Silica's is 9.9 eV against a measured 8.9 (Afanas'ev and Stesmans, 2000).", "The quick quench leaves defects in some films, such as molecules of water, or silicon with under four anions."], "this_stack": {"electron_barrier_ev": -0.58, "hole_barrier_ev": 4.197, "r2scan_gap_at_one_k_point_ev": 0.872}, "mean_of_all_stacks": {"electron_barrier_ev": -0.412, "hole_barrier_ev": 4.029, "percent_with_a_gap": 100.0}, "partly_crystallised": false, "strongest_bragg_peak_of_the_cations": 0.288, "closest_pair_across_without_hydrogen": {"atoms": "Se–O", "angstrom": 3.03}, "hydrogens_on_no_anion": 0, "oxygens_with_two_or_more_hydrogens": 1, "quench_ps": 14.1, "structure_from_learned_potential": {"lattice_angstrom": [[11.424, 0.0, 0.0], [-5.712, 9.894, 0.0], [0.0, 0.0, 26.474]], "sites_fractional": [["W", 0.1546, 0.6758, 0.0572], ["Se", 0.8211, 0.3418, 0.9938], ["Se", 0.8202, 0.3435, 0.1183], ["W", 0.3206, 0.0083, 0.0573], ["Se", 0.9891, 0.6758, 0.9936], ["Se", 0.9872, 0.6752, 0.1197], ["W", 0.154, 0.1745, 0.0565], ["Se", 0.8208, 0.8412, 0.9939], ["Se", 0.8221, 0.8418, 0.1194], ["W", 0.321, 0.5098, 0.0572], ["Se", 0.9875, 0.175, 0.994], ["Se", 0.9876, 0.1749, 0.1193], ["W", 0.4877, 0.8426, 0.0577], ["Se", 0.1548, 0.5093, 0.9942], ["Se", 0.1531, 0.508, 0.12], ["W", 0.4868, 0.3414, 0.0569], ["Se", 0.1551, 0.0083, 0.9939], ["Se", 0.1535, 0.0083, 0.1199], ["W", 0.6547, 0.6758, 0.0571], ["Se", 0.3213, 0.343, 0.9943], ["Se", 0.3199, 0.342, 0.1192], ["W", 0.8214, 0.0081, 0.0569], ["Se", 0.4875, 0.6764, 0.995], ["Se", 0.4885, 0.6758, 0.1202], ["W", 0.6537, 0.1753, 0.0567], ["Se", 0.3216, 0.8422, 0.9945], ["Se", 0.3208, 0.842, 0.1205], ["W", 0.8217, 0.5098, 0.0562], ["Se", 0.4868, 0.1747, 0.9942], ["Se", 0.4877, 0.1757, 0.1199], ["W", 0.9882, 0.8416, 0.0565], ["Se", 0.6538, 0.508, 0.9945], ["Se", 0.6544, 0.5086, 0.1196], ["W", 0.9875, 0.342, 0.0568], ["Se", 0.6541, 0.0079, 0.9944], ["Se", 0.6561, 0.0105, 0.1198], ["Nb", 0.4933, 0.9315, 0.5011], ["O", 0.8037, 0.6075, 0.3619], ["O", 0.0522, 0.3014, 0.5458], ["Nb", 0.4336, 0.5627, 0.5323], ["Zr", 0.0634, 0.3041, 0.7326], ["O", 0.8623, 0.4736, 0.2774], ["O", 0.5487, 0.6966, 0.2962], ["O", 0.2862, 0.4767, 0.4923], ["O", 0.3601, 0.236, 0.3738], ["O", 0.6667, 0.7782, 0.655], ["O", 0.0659, 0.7375, 0.5409], ["Nb", 0.5572, 0.3108, 0.6407], ["O", 0.3204, 0.9885, 0.4155], ["O", 0.085, 0.4305, 0.7898], ["O", 0.7363, 0.3246, 0.6336], ["Nb", 0.393, 0.3277, 0.307], ["O", 0.5426, 0.6999, 0.7897], ["O", 0.8624, 0.2364, 0.7116], ["O", 0.8805, 0.7349, 0.6402], ["O", 0.8224, 0.3552, 0.3716], ["O", 0.6188, 0.7498, 0.5596], ["Nb", 0.1125, 0.6054, 0.7793], ["O", 0.5576, 0.1418, 0.369], ["O", 0.64, 0.4956, 0.6227], ["O", 0.5479, 0.5181, 0.4968], ["Nb", 0.6986, 0.6708, 0.314], ["O", 0.3691, 0.461, 0.5899], ["O", 0.8873, 0.0008, 0.5505], ["O", 0.5615, 0.4656, 0.3192], ["O", 0.842, 0.9433, 0.4472], ["O", 0.0889, 0.7706, 0.4247], ["Nb", 0.7002, 0.6411, 0.6705], ["O", 0.7586, 0.6471, 0.7347], ["Nb", 0.4324, 0.7691, 0.309], ["O", 0.077, 0.7012, 0.8274], ["Nb", 0.1843, 0.4905, 0.3434], ["O", 0.5774, 0.3293, 0.7141], ["Nb", 0.5009, 0.0774, 0.3025], ["Nb", 0.9054, 0.5256, 0.3416], ["O", 0.3332, 0.7958, 0.4622], ["Nb", 0.7653, 0.8688, 0.5116], ["Nb", 0.3857, 0.0202, 0.6072], ["Nb", 0.9832, 0.7409, 0.4823], ["O", 0.1172, 0.7456, 0.6604], ["Nb", 0.6487, 0.6388, 0.8246], ["O", 0.2783, 0.3941, 0.3247], ["O", 0.0009, 0.0107, 0.6434], ["O", 0.859, 0.5626, 0.4603], ["O", 0.2663, 0.7243, 0.7393], ["O", 0.0258, 0.3923, 0.3069], ["Nb", 0.711, 0.8798, 0.3935], ["O", 0.6442, 0.6872, 0.4056], ["O", 0.7634, 0.5598, 0.8269], ["Nb", 0.2101, 0.6894, 0.5374], ["O", 0.6114, 0.3424, 0.4313], ["O", 0.7621, 0.09, 0.4012], ["O", 0.2804, 0.6231, 0.2832], ["Nb", 0.0216, 0.1576, 0.6031], ["O", 0.1776, 0.4993, 0.6866], ["O", 0.9038, 0.2825, 0.2075], ["O", 0.9702, 0.5815, 0.7433], ["O", 0.1257, 0.2825, 0.6518], ["O", 0.3851, 0.3105, 0.6618], ["O", 0.3373, 0.8833, 0.3345], ["O", 0.12, 0.4189, 0.4061], ["Nb", 0.044, 0.873, 0.6653], ["O", 0.8584, 0.1666, 0.6121], ["O", 0.2301, 0.9943, 0.6352], ["O", 0.3746, 0.3347, 0.2354], ["O", 0.837, 0.1155, 0.2933], ["O", 0.5929, 0.6332, 0.8925], ["O", 0.5021, 0.5377, 0.6987], ["O", 0.3232, 0.6705, 0.3755], ["O", 0.5777, 0.9739, 0.5658], ["O", 0.4617, 0.1994, 0.5819], ["O", 0.7478, 0.9215, 0.2228], ["O", 0.8183, 0.801, 0.8174], ["Nb", 0.2385, 0.6859, 0.6676], ["O", 0.5583, 0.8751, 0.367], ["O", 0.7751, 0.6908, 0.2561], ["O", 0.4031, 0.6571, 0.6488], ["O", 0.6565, 0.2043, 0.2699], ["O", 0.3843, 0.8523, 0.6354], ["Nb", 0.8565, 0.2789, 0.2692], ["O", 0.3106, 0.167, 0.768], ["Nb", 0.4309, 0.3406, 0.7436], ["O", 0.3483, 0.1932, 0.4798], ["O", 0.0644, 0.9412, 0.4838], ["O", 0.3314, 0.9132, 0.5433], ["Nb", 0.0728, 0.367, 0.4819], ["O", 0.6407, 0.9746, 0.6617], ["O", 0.0302, 0.8681, 0.733], ["Nb", 0.33, 0.4569, 0.6638], ["O", 0.0944, 0.6288, 0.3536], ["O", 0.8794, 0.298, 0.4691], ["Nb", 0.7414, 0.1728, 0.6587], ["O", 0.5669, 0.1018, 0.4681], ["Zr", 0.6812, 0.5464, 0.4423], ["O", 0.5098, 0.4506, 0.7979], ["O", 0.0345, 0.1357, 0.7624], ["O", 0.3986, 0.7219, 0.5442], ["O", 0.8058, 0.7283, 0.4962], ["O", 0.2726, 0.3714, 0.7331], ["O", 0.3932, 0.1495, 0.2869], ["Nb", 0.2543, 0.7953, 0.3963], ["O", 0.5001, 0.925, 0.2656], ["Nb", 0.7351, 0.2199, 0.4234], ["O", 0.5253, 0.1133, 0.6579], ["O", 0.1655, 0.1526, 0.5633], ["O", 0.8002, 0.862, 0.3379], ["Nb", 0.1657, 0.1234, 0.4955], ["O", 0.0992, 0.2139, 0.4593], ["Nb", 0.4341, 0.1742, 0.4208], ["Nb", 0.5505, 0.8285, 0.6184], ["O", 0.1683, 0.6017, 0.5962], ["O", 0.1063, 0.5527, 0.4925], ["Zr", 0.9164, 0.7072, 0.7896], ["O", 0.61, 0.8735, 0.4749], ["H", 0.8217, 0.0402, 0.2709], ["H", 0.657, 0.9001, 0.2316], ["H", 0.753, 0.8409, 0.23], ["H", 0.3899, 0.2787, 0.2123], ["H", 0.495, 0.6648, 0.7584], ["H", 0.6255, 0.5964, 0.9181], ["H", 0.2134, 0.1311, 0.7702], ["H", 0.9617, 0.0458, 0.7693]]}, "structure_after_r2scan": {"lattice_angstrom": [[11.424, 0.0, 0.0], [-5.712, 9.894, 0.0], [0.0, 0.0, 26.474]], "sites_fractional": [["W", 0.1059, 0.6609, 0.0559], ["Se", 0.7733, 0.3278, 0.9927], ["Se", 0.7728, 0.3284, 0.1186], ["W", 0.2728, 0.9946, 0.0559], ["Se", 0.9401, 0.6611, 0.9924], ["Se", 0.9396, 0.6612, 0.1191], ["W", 0.1051, 0.1602, 0.0554], ["Se", 0.7734, 0.8285, 0.9926], ["Se", 0.7731, 0.8272, 0.1181], ["W", 0.2728, 0.4952, 0.056], ["Se", 0.9392, 0.1613, 0.9924], ["Se", 0.9394, 0.1607, 0.1188], ["W", 0.4397, 0.8281, 0.0561], ["Se", 0.1062, 0.4945, 0.9928], ["Se", 0.1058, 0.4944, 0.1192], ["W", 0.439, 0.3271, 0.0557], ["Se", 0.1064, 0.9942, 0.9924], ["Se", 0.1057, 0.9943, 0.1188], ["W", 0.6058, 0.661, 0.0557], ["Se", 0.2727, 0.3282, 0.9927], ["Se", 0.2716, 0.327, 0.1182], ["W", 0.7733, 0.995, 0.0557], ["Se", 0.4388, 0.6616, 0.9929], ["Se", 0.4399, 0.6615, 0.1193], ["W", 0.6061, 0.1615, 0.0558], ["Se", 0.273, 0.8278, 0.9929], ["Se", 0.2726, 0.8278, 0.119], ["W", 0.7739, 0.4951, 0.0557], ["Se", 0.4392, 0.1607, 0.9927], ["Se", 0.4393, 0.1611, 0.1191], ["W", 0.9401, 0.8273, 0.0555], ["Se", 0.6061, 0.4934, 0.9932], ["Se", 0.6064, 0.4944, 0.1188], ["W", 0.9397, 0.3275, 0.0559], ["Se", 0.6061, 0.9946, 0.9928], ["Se", 0.607, 0.9951, 0.119], ["Nb", 0.5092, 0.9344, 0.5039], ["O", 0.7998, 0.612, 0.3613], ["O", 0.07, 0.3038, 0.5479], ["Nb", 0.4554, 0.5782, 0.5366], ["Zr", 0.0782, 0.3064, 0.7337], ["O", 0.8872, 0.4888, 0.2924], ["O", 0.5583, 0.6976, 0.2923], ["O", 0.2877, 0.5222, 0.5043], ["O", 0.3773, 0.234, 0.3752], ["O", 0.6798, 0.783, 0.6541], ["O", 0.0948, 0.7356, 0.5346], ["Nb", 0.5674, 0.3132, 0.642], ["O", 0.3486, 0.9875, 0.4196], ["O", 0.0994, 0.4349, 0.7892], ["O", 0.7532, 0.3323, 0.6343], ["Nb", 0.4002, 0.3211, 0.3065], ["O", 0.566, 0.7124, 0.7845], ["O", 0.8794, 0.245, 0.712], ["O", 0.8943, 0.7391, 0.6373], ["O", 0.8403, 0.3553, 0.3781], ["O", 0.6355, 0.7456, 0.5596], ["Nb", 0.1291, 0.6112, 0.7788], ["O", 0.5765, 0.1456, 0.3706], ["O", 0.6533, 0.4979, 0.6219], ["O", 0.543, 0.5204, 0.4938], ["Nb", 0.7059, 0.6662, 0.3063], ["O", 0.3876, 0.464, 0.5912], ["O", 0.897, 0.0009, 0.5499], ["O", 0.571, 0.4613, 0.3121], ["O", 0.8554, 0.9323, 0.4453], ["O", 0.1086, 0.7884, 0.4219], ["Nb", 0.7171, 0.6462, 0.668], ["O", 0.7752, 0.6496, 0.7315], ["Nb", 0.4456, 0.7725, 0.3082], ["O", 0.0893, 0.7049, 0.8261], ["Nb", 0.2012, 0.4902, 0.3466], ["O", 0.5941, 0.3358, 0.7153], ["Nb", 0.5217, 0.0859, 0.3023], ["Nb", 0.9165, 0.5363, 0.3576], ["O", 0.3472, 0.7888, 0.4656], ["Nb", 0.7839, 0.865, 0.5102], ["Nb", 0.4, 0.024, 0.6069], ["Nb", 0.0017, 0.7399, 0.4792], ["O", 0.1292, 0.7481, 0.6561], ["Nb", 0.6665, 0.654, 0.8242], ["O", 0.2984, 0.3973, 0.3316], ["O", 0.0133, 0.0133, 0.6428], ["O", 0.8792, 0.5704, 0.4439], ["O", 0.2779, 0.731, 0.7368], ["O", 0.0483, 0.3876, 0.3101], ["Nb", 0.723, 0.8746, 0.3913], ["O", 0.6448, 0.6872, 0.4082], ["O", 0.7751, 0.5684, 0.825], ["Nb", 0.2263, 0.6682, 0.5307], ["O", 0.6216, 0.3482, 0.434], ["O", 0.7771, 0.0821, 0.4013], ["O", 0.2895, 0.6233, 0.2865], ["Nb", 0.0338, 0.1629, 0.603], ["O", 0.193, 0.503, 0.6861], ["O", 0.9135, 0.3051, 0.2119], ["O", 0.9885, 0.5862, 0.7414], ["O", 0.1401, 0.2848, 0.6523], ["O", 0.4003, 0.3124, 0.6629], ["O", 0.3486, 0.8831, 0.3358], ["O", 0.1408, 0.4196, 0.4112], ["Nb", 0.0586, 0.8778, 0.6635], ["O", 0.8702, 0.1697, 0.6126], ["O", 0.2451, 0.0, 0.6352], ["O", 0.3589, 0.3219, 0.2387], ["O", 0.8356, 0.1249, 0.297], ["O", 0.608, 0.6542, 0.8901], ["O", 0.5165, 0.5416, 0.6982], ["O", 0.3445, 0.6751, 0.3771], ["O", 0.5985, 0.9858, 0.5676], ["O", 0.4754, 0.2042, 0.5826], ["O", 0.7821, 0.9491, 0.225], ["O", 0.8392, 0.812, 0.8143], ["Nb", 0.2498, 0.6892, 0.6658], ["O", 0.573, 0.8774, 0.3647], ["O", 0.7865, 0.6899, 0.2496], ["O", 0.4171, 0.6619, 0.6489], ["O", 0.6695, 0.2252, 0.2723], ["O", 0.3994, 0.8594, 0.6377], ["Nb", 0.8722, 0.2968, 0.274], ["O", 0.3278, 0.1771, 0.7705], ["Nb", 0.4489, 0.3493, 0.7449], ["O", 0.3597, 0.186, 0.4816], ["O", 0.0623, 0.9324, 0.4885], ["O", 0.3534, 0.9267, 0.5435], ["Nb", 0.0785, 0.3662, 0.4826], ["O", 0.654, 0.9814, 0.6629], ["O", 0.0464, 0.8716, 0.7309], ["Nb", 0.3446, 0.463, 0.6644], ["O", 0.109, 0.6241, 0.3622], ["O", 0.8871, 0.2789, 0.4726], ["Nb", 0.7567, 0.1826, 0.6597], ["O", 0.585, 0.1066, 0.4698], ["Zr", 0.6908, 0.5516, 0.441], ["O", 0.5254, 0.463, 0.7977], ["O", 0.0458, 0.1385, 0.7645], ["O", 0.4269, 0.7427, 0.5495], ["O", 0.8167, 0.7129, 0.4957], ["O", 0.2882, 0.3771, 0.7329], ["O", 0.4019, 0.1439, 0.2895], ["Nb", 0.2737, 0.7971, 0.3971], ["O", 0.5134, 0.931, 0.2659], ["Nb", 0.7468, 0.2084, 0.4242], ["O", 0.5417, 0.1221, 0.6586], ["O", 0.1779, 0.1526, 0.5644], ["O", 0.8073, 0.8539, 0.3356], ["Nb", 0.1776, 0.1169, 0.4974], ["O", 0.1221, 0.2188, 0.4633], ["Nb", 0.4527, 0.1766, 0.4228], ["Nb", 0.5655, 0.8372, 0.6197], ["O", 0.1889, 0.6038, 0.5938], ["O", 0.0842, 0.5391, 0.4895], ["Zr", 0.9303, 0.7109, 0.7882], ["O", 0.6293, 0.8783, 0.4783], ["H", 0.8273, 0.0561, 0.2719], ["H", 0.686, 0.9176, 0.2221], ["H", 0.7897, 0.8683, 0.2245], ["H", 0.333, 0.2801, 0.2058], ["H", 0.5307, 0.6773, 0.7513], ["H", 0.6161, 0.6036, 0.9181], ["H", 0.2301, 0.1375, 0.7726], ["H", 0.978, 0.0498, 0.7758]]}, "definitions": "The barrier for holes is the channel's valence edge less the insulator's, and that for electrons is the insulator's conduction edge less the channel's. By our own rule, the glass's valence edge passes over one filled level for every 20 anions, which in oxides usually puts it 0.2 to 0.7 eV under the highest, and with nitrogen can put it further. Its conduction edge passes over up to as many empty levels that are spread over fewer than ten atoms.", "run_times": ["r²SCAN and HSE06 on the channel in our DFT code, 2 runs (3 to 12 atoms): 24 to 45 s each on 16 vCPUs (AMD EPYC, Intel Xeon).", "melt, quench and vibrations of the glass with PET-MAD, 6 runs (100 atoms): 1,898 to 2,114 s each on 4 vCPUs (AMD EPYC).", "r²SCAN relaxation of the glass in our DFT code, 6 runs (100 atoms): 199 to 458 s each on 16 vCPUs (AMD EPYC).", "levels of the glass in our DFT code, once with HSE06 and twice with dielectric-dependent PBE0, 6 runs (100 atoms): 321 to 491 s each on 16 vCPUs (AMD EPYC, Intel Xeon).", "melt and quench of the film with PET-MAD, 16 runs (126 atoms): 1,323 to 2,198 s each on 4 vCPUs (AMD EPYC, Intel Xeon).", "relaxation of the sheet on the film with PET-MAD and D3, 16 runs (162 atoms): 362 to 617 s each on 4 vCPUs (AMD EPYC).", "r²SCAN+rVV10 relaxation of the stack in our DFT code, 16 runs (162 atoms): 83 to 494 s each on 16 vCPUs (AMD EPYC, Intel Xeon)."]}